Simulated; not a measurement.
{"formula": "PdAu2F8", "space_group": "C2/m", "property": "Bader charges", "method": {"name": "r²SCAN+rVV10, with Bader's analysis of the density", "program": "our DFT code", "known_error": "In our tests on over 100 crystals, our DFT code's and VASP's mean charges of an element differed by 0.01 e in the median, and by about 0.3 e at most, in perchlorates, where our DFT code's match a calculation with all the electrons."}, "notes": ["A Bader charge is not an oxidation state: in a salt it's usually smaller, and in an alloy it also counts how the atoms share the space.", "Our own script averages the atoms' charges, and gives any maximum of the density on a bond between two like atoms of a non-metal or metalloid to those atoms.", "The values leave out spin–orbit coupling.", "The remaining notes are on the crystal's structure and ground state.", "Without a U, the gap in r²SCAN+rVV10 of a compound with moments on an open d shell can be several times too narrow.", "With spin–orbit coupling a gap in r²SCAN+rVV10 is usually too narrow, so it needn't be nearer the real one than the gap without.", "r²SCAN+rVV10 can choose the wrong magnetic order, or give one to a crystal that really has none."], "caution": "The crystal's structure or ground state is in some doubt; see the notes after the results.", "structure": {"cell": {"a": 8.854, "b": 7.364, "c": 4.887, "beta": 102.06}, "sites": [["Pd", "2a", 0, 0, 0], ["Au", "4i", 0.3162, 0, 0.5328], ["F", "4i", 0.1862, 0, 0.8287], ["F", "4i", 0.4495, 0, 0.2399], ["F", "8j", 0.1115, 0.171, 0.2682]], "relaxed_in": "r²SCAN+rVV10", "starting_structure": "a calculated one from the Alexandria database"}, "values": {"mean_charges_e": {"Pd": 1.77, "Au": 1.34, "F": -0.56}, "mean_basin_volumes_Å3": {"Pd": 11.4, "Au": 17.4, "F": 13.7}}, "ground_state": {"method": "r²SCAN+rVV10", "program": "our DFT code", "energy_above_hull_meV_per_atom": 112, "magnetic_order": "antiferromagnetic"}, "notes_on_the_results": {"notes": ["The remaining notes are on the crystal's structure and ground state.", "Another structure of this formula, a measured one (COD 1510405) in space group P2_1/c, lies 84 meV per atom below the crystal.", "Against the structure on which the magnetic orders were first compared, the lowest one's relaxation shifts atoms by up to 0.11 Å."]}, "run_times": {"this_property": ["Our DFT code, r²SCAN+rVV10 single point with Bader charges (11 atoms, 256 k-points, spin-polarised): 41 s on 16 vCPUs (AMD EPYC)."]}}